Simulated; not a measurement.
{"formula": "ScRh3Sn2", "space_group": "P-3m1", "property": "plasma frequency and Fermi velocity", "method": {"name": "r²SCAN", "program": "The DFT code and BoltzTraP2 26.3.1", "known_error": "In our tests on 28 metals, its plasma frequencies missed the measured ones by 13% in the median and were mostly too high, most of all in the magnets Fe and FeSn, at 1.7 and 2.6 times the measured."}, "notes": ["BoltzTraP2 interpolated the bands from 231 irreducible k-points. The sums over the Fermi surface are at 300 K, without spin–orbit coupling. The plasma frequency is Drude's, unscreened. All electrons are taken to have one mean free path λ, which isn't calculated. Correlations that make electrons heavier are left out."], "structure": {"cell": {"a": 4.563, "c": 5.559}, "sites": [["Sc", "1a", 0, 0, 0], ["Rh", "1b", 0, 0, 0.5], ["Rh", "2d", "1/3", "2/3", 0.2143], ["Sn", "2d", "1/3", "2/3", 0.6976]], "relaxed_in": "r²SCAN", "starting_structure": "a calculated one from the Alexandria database"}, "values": {"plasma_frequency_eV": 4.45, "rms_fermi_velocity_1e5_m_per_s": 4.5, "resistivity_times_mean_free_path_1e-16_ohm_m2": 11.9, "lowest_plasma_frequency_eV": 3.69, "highest_plasma_frequency_eV": 4.78, "resistivity_times_mean_free_path_along_best_axis_1e-16_ohm_m2": 10.4, "resistivity_times_mean_free_path_along_worst_axis_1e-16_ohm_m2": 16.7}, "ground_state": {"method": "r²SCAN", "program": "dft", "energy_above_hull_meV_per_atom": 60, "magnetic_order": "none"}, "notes_on_the_results": {"notes": ["The plasma frequency is 4.78 eV in the ab plane and 3.69 along c, with a root mean square of 4.45. On their own k-mesh, these sums have 0.63 states per eV and atom at the Fermi level.", "The resistivity times λ is 10.4 × 10⁻¹⁶ Ω m² in the ab plane and 16.7 along c, with a harmonic mean of 11.9."]}, "run_times": {"this_property": ["r²SCAN single point with band energies, 3 runs (6 atoms, 525 k-points): from 13 s (bands at 102 k-points) to 28 s (bands at 320 k-points) on 4 vCPUs (AMD EPYC), summing to 60 s.", "BoltzTraP2, band interpolation and Boltzmann transport, 2 runs (6 atoms, 4 bands): 7 s (102 irreducible k-points) and 7 s (231 irreducible k-points) on 4 vCPUs (Intel Xeon).", "Together these used 4.9 vCPU-minutes."]}}